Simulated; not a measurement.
{"formula": "SrRuSi2", "space_group": "P2_1/m", "property": "orbital make-up of the electronic states", "method": {"name": "r²SCAN, with Löwdin's projections of the states", "program": "our DFT code", "known_error": "In our tests on 61 crystals, our DFT code and VASP agreed within 0.05 eV on a centre and 1 point on a share nine times in ten, but another choice of orbitals often changes a share by 10 to 60% of itself, and typically moves a centre by 0.1 eV, or by 0.3 for an early metal's d and 0.7 for a metal's p."}, "notes": ["Our DFT code projects the states on free atoms' orbitals, made orthogonal by Löwdin's method, and our own script averages over energy, so counts and shares are approximate.", "A shell's centre is the mean energy of the middle 80% of its filled states, over all its element's atoms, and its marks are the means around their 10% and 90% points. Its count includes its share of the bonds, so a formally empty shell has one too.", "Energies are from the Fermi level, and states are counted down to −12 eV, or −17 for Si 3p. A shell may have gaps between its marks, so its centre is a mean and needn't be a level. Weight in a distant band can pull a mark far out, and the centre too.", "Densities of states are of both spins, and are converged to about 5%, except beside narrow peaks and in dips. Those at the Fermi level are averaged over about 0.1 eV, so beside a steep edge they take in its tail.", "The rest of the states lies in shells that aren't named, such as most elements' outer s, or in no orbital, as between the atoms. Most metals' empty p shells aren't projected on, so their neighbours' counts and shares take in part of that weight.", "The empty d shell of Sr is projected on for the shares, and not for the counts.", "The d shell of Sr is wide enough to take in part of the neighbours' states, so its weight at the Fermi level can be too high."], "structure": {"cell": {"a": 4.632, "b": 4.045, "c": 8.441, "beta": 102.92}, "sites": [["Sr", "2e", 0.0818, 0.25, 0.1969], ["Ru", "2e", 0.3782, 0.25, 0.6113], ["Si", "2e", 0.4662, 0.25, 0.9082], ["Si", "2e", 0.8273, 0.25, 0.5066]], "relaxed_in": "r²SCAN", "starting_structure": "a calculated one from the Open Quantum Materials Database"}, "values": {"filled_shells": {"Ru 4d": {"electrons_per_atom": 7.7, "centre_eV": -2.49, "lower_mark_eV": -5.0, "upper_mark_eV": -0.7}, "Si 3p": {"electrons_per_atom": 3.0, "centre_eV": -3.1, "lower_mark_eV": -6.5, "upper_mark_eV": -0.9}}, "states_at_the_fermi_level_per_eV_per_atom": 0.38, "mean_states_per_eV_per_atom_in_ranges_from_the_fermi_level": {"−1.5 to 0 eV": 0.58, "−0.3 to 0 eV": 0.45, "0 to 0.3 eV": 0.38, "0 to 1.5 eV": 0.32}, "shares_at_the_fermi_level_percent": {"Ru 4d": 39, "Si 3p": 29, "Sr 4d": 23, "the rest": 10}, "states_at_the_fermi_level_per_eV_per_atom_of_its_element": {"Sr 4d": 0.34, "Ru 4d": 0.59, "Si 3p": 0.22}}, "ground_state": {"method": "r²SCAN", "program": "our DFT code", "energy_above_hull_meV_per_atom": 18, "magnetic_order": "none"}, "notes_on_the_results": {"notes": ["Within 1.5 eV of the Fermi level the density of states, per eV and atom and averaged over about 0.1 eV, is highest (0.68) at the lower end of that range. Within 1.5 eV of the Fermi level it is lowest (0.25) at +1.15 eV."]}, "run_times": {"this_property": ["Our DFT code, r²SCAN single point with density of states, 2 runs (8 atoms, 360 k-points, 1,920-point k-mesh for the density of states): 19 to 21 s each on 16 vCPUs (AMD EPYC).", "Of these, the runs added for the analysis of the shells (methods run: r²SCAN) used 5.1 vCPU-minutes.", "Of these, the runs added for the analysis of the Fermi level (methods run: r²SCAN) used 5.6 vCPU-minutes.", "A calculation may also rest on runs that weren't added for it."]}}